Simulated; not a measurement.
{"formula": "KSrF3", "space_group": "Pmmn", "property": "point defect", "of": {"defect": "F vacancy", "site": ["F", "2b", 0.25, 0.75, 0.0874]}, "method": {"name": "DD-RSH-CAM supercell at one k-point, with the atoms held where r²SCAN left them after a search in PBEsol, and corrected for its size", "program": "VASP 6.6.1, with our DFT code for the band gap and the permittivities, and pydefect 0.10.1 for the correction", "known_error": "Seven anion vacancies' levels were 0.2 eV from measured ones on average."}, "notes": ["In our tests on seven alkali halides, DD-RSH-CAM's gap was within 0.45 eV of the measured one in five, and 0.8 and 1.3 eV too wide in the two fluorides. So this gap may be too wide, and levels may lie nearer one edge or both than is given.", "The remaining notes are on the crystal's structure and ground state.", "The gap of a halide in r²SCAN is typically 25 to 35% too narrow, by our tests."], "caution": "Some of these results are doubtful; see the notes after them.", "structure": {"origin_choice": 2, "cell": {"a": 3.801, "b": 6.02, "c": 7.861}, "sites": [["K", "2a", 0.25, 0.25, 0.1234], ["Sr", "2b", 0.25, 0.75, 0.3866], ["F", "2b", 0.25, 0.75, 0.0874], ["F", "4e", 0.25, 0.5074, 0.6419]], "relaxed_in": "r²SCAN", "starting_structure": "a calculated one from the Alexandria database"}, "values": {"host_band_gap_eV": 12.47, "stable_charges": [1, 0, -1], "transition_levels": [{"charges": "+1/0", "above_valence_band_eV": 9.99, "below_conduction_band_eV": 2.48}, {"charges": "0/-1", "above_valence_band_eV": 11.1, "below_conduction_band_eV": 1.38}]}, "ground_state": {"method": "r²SCAN", "program": "our DFT code", "energy_above_hull_meV_per_atom": 65, "magnetic_order": "none"}, "notes_on_the_results": {"notes": ["By its imaginary polar vibration the perfect crystal would distort at 0 K, and these numbers are for the undistorted form.", "Charges from +1 to −1 were calculated, in a supercell of 50 atoms whose images lie 9.7 Å apart. There, at one mean-value k-point, away from Γ, VASP relaxed seven defect structures with PBEsol, and then, with r²SCAN, the best at each charge that the defect held. A relaxation stops, often at its first step in the second functional, once it is predicted to gain under 4 meV more in the first or 8 meV in the second, and that gain is counted. One that runs out of steps may have up to 50 meV left. The size correction (after Kumagai and Oba) uses a static permittivity taken as 6 to 107 by axis. In our DFT code's perturbation theory with r²SCAN a polar vibration is imaginary, at 53i cm⁻¹, so the crystal has no static permittivity of its own, and that vibration is taken as real and very soft. Of two sites it is on the one that is lowest at a charge of +1, by 0.28 eV in PBEsol. Its other charges were started only there, and on another site its levels may differ.", "VASP then ran DD-RSH-CAM on three of the defect's structures and on the perfect cell, with the atoms held. Those are the states that were stable in r²SCAN or might become so, and the hybrid hasn't tested any other charge. The valence-band top is the perfect cell's highest level, moved by r²SCAN's step from its k-point to the true top, and the gap of 12.5 eV is DD-RSH-CAM's by our DFT code. DD-RSH-CAM's share of exact exchange falls from 100% at short range to 49% at long range, which is the inverse of the crystal's electronic permittivity, and is half way between at 0.3 Å.", "As the Fermi level rises through the gap, the defect's charge goes from +1 to 0, then −1. (+1/0) lies 9.99 eV above the valence-band top and 2.48 eV below the conduction-band bottom. (0/−1) lies 11.10 eV above the valence-band top and 1.38 eV below the conduction-band bottom.", "Counting from the valence-band top, the study from r²SCAN's energies, in HSE06's gap of 8.2 eV, has (+1/0) at 6.87 eV; (0/−1) at 7.96 eV. That puts (+1/0) 1.36 eV and (0/−1) 0.27 eV below HSE06's conduction-band bottom.", "At a charge of +1, its nearest Sr (at first 2.35 Å away) moves about 0.25 Å outwards, and its 2 nearest K (at first 2.52 Å away) move about 0.2 Å outwards. At a charge of 0, with one unpaired electron and 76% of the atoms' spin on three K and one Sr, its nearest Sr (at first 2.35 Å away) moves about 0.05 Å inwards, and its 2 nearest K (at first 2.52 Å away) move about 0.05 Å outwards. At a charge of −1, its nearest Sr (at first 2.35 Å away) moves about 0.15 Å inwards, and its 2 nearest K (at first 2.52 Å away) move by under 0.05 Å on average.", "Another form of this crystal is 1 meV per atom lower, so this one may be unstable to a distortion that this supercell can't hold."]}, "run_times": {"this_property": ["Our DFT code, r²SCAN DFPT permittivity and Born charges with their ground state (10 atoms, 48 k-points, further k-points of its own for the field's response): 5 s on 16 vCPUs (AMD EPYC).", "Our DFT code, RPA@r²SCAN dielectric matrix at one q-point with its ground state (10 atoms, 4 k-points, 750 empty bands, 150 eV screening cutoff): 11 s on 16 vCPUs (Intel Xeon).", "Our DFT code, DD-RSH-CAM single point (10 atoms, 45 k-points): 36 s on 16 vCPUs (Intel Xeon).", "Our DFT code, DD-RSH-CAM's screened stand-in single point with band energies (10 atoms, 45 k-points, bands at 1 k-point): 27 s on 16 vCPUs (Intel Xeon).", "Our DFT code, r²SCAN single point (10 atoms, 48 k-points): 8 s on 4 vCPUs (Intel Xeon).", "Our DFT code, HSE06 single point with band energies (10 atoms, 45 k-points, bands at 1 k-point): 21 s on 16 vCPUs (Intel Xeon).", "Our DFT code, r²SCAN single point with band energies (10 atoms, 108 k-points, bands at 4 k-points): 7 s on 4 vCPUs (Intel Xeon).", "Our DFT code, r²SCAN DFPT Γ-point phonons, permittivity and Born charges with their ground state (10 atoms, 48 k-points, further k-points of its own for the field's response): 16 s on 16 vCPUs (Intel Xeon).", "pydefect, finite-size charge corrections, 8 runs: 2 to 4 s each on 4 vCPUs, summing to 25 s.", "Its runs, timed or not, include those on the perfect crystal, and the semilocal search for the defect's structures."]}}